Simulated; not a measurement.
{"formula": "Ca2AgZn", "space_group": "P2_1/m", "property": "orbital make-up of the electronic states", "method": {"name": "r²SCAN, with Löwdin's projections of the states", "program": "our DFT code", "known_error": "In our tests on 61 crystals, our DFT code and VASP agreed within 0.05 eV on a centre and 1 point on a share nine times in ten, but another choice of orbitals often changes a share by 10 to 60% of itself, and typically moves a centre by 0.1 eV, or by 0.3 for an early metal's d and 0.7 for a metal's p."}, "notes": ["Our DFT code projects the states on free atoms' orbitals, made orthogonal by Löwdin's method, and our own script averages over energy, so counts and shares are approximate.", "A shell's centre is the mean energy of the middle 80% of its filled states, over all its element's atoms, and its marks are the means around their 10% and 90% points. Its count includes its share of the bonds, so a formally empty shell has one too.", "In our tests against measurement (in arXiv:1505.05245 and arXiv:2007.11150), r²SCAN put the d states of Zn and Cd 1.6 to 3.2 eV too high.", "Energies are from the Fermi level, and states are counted down to −12 eV, or −17 for Zn 3d. A shell may have gaps between its marks, so its centre is a mean and needn't be a level. Weight in a distant band can pull a mark far out, and the centre too.", "Densities of states are of both spins, and are converged to about 5%, except beside narrow peaks and in dips. Those at the Fermi level are averaged over about 0.1 eV, so beside a steep edge they take in its tail.", "The empty d shell of Ca is projected on for the shares, and not for the counts.", "The d shell of Ca is wide enough to take in part of the neighbours' states, so its weight at the Fermi level can be too high."], "caution": "Some of these results are doubtful; see the notes after them.", "structure": {"cell": {"a": 6.037, "b": 4.47, "c": 8.413, "beta": 110.62}, "sites": [["Ca", "2e", 0.2114, 0.25, 0.4282], ["Ca", "2e", 0.2128, 0.25, 0.9279], ["Ag", "2e", 0.6302, 0.25, 0.2831], ["Zn", "2e", 0.6355, 0.25, 0.7836]], "relaxed_in": "r²SCAN", "starting_structure": "a calculated one from the Alexandria database"}, "values": {"filled_shells": {"Ag 4d": {"electrons_per_atom": 9.9, "centre_eV": -5.17, "lower_mark_eV": -5.6, "upper_mark_eV": -4.9}, "Zn 3d": {"electrons_per_atom": 10.0, "centre_eV": -7.46, "lower_mark_eV": -7.5, "upper_mark_eV": -7.4}}, "states_at_the_fermi_level_per_eV_per_atom": 0.65, "mean_states_per_eV_per_atom_in_ranges_from_the_fermi_level": {"−1.5 to 0 eV": 0.45, "−0.3 to 0 eV": 0.61, "0 to 0.3 eV": 0.72, "0 to 1.5 eV": 0.79}, "shares_at_the_fermi_level_percent": {"Ca 3d": 47, "Ag 4d": 1, "the rest": 52}, "states_at_the_fermi_level_per_eV_per_atom_of_its_element": {"Ca 3d": 0.61, "Ag 4d": 0.031, "Zn 3d": 0.005}}, "ground_state": {"method": "r²SCAN", "program": "our DFT code", "energy_above_hull_meV_per_atom": 12, "magnetic_order": "none"}, "notes_on_the_results": {"notes": ["Within 1.5 eV of the Fermi level the density of states, per eV and atom and averaged over about 0.1 eV, is highest (0.94) at +1.30 eV. Within 1.5 eV of the Fermi level it is lowest (0.24) at the lower end of that range.", "The rest of the states lies in shells that aren't named, such as most elements' outer s, or in no orbital, as between the atoms. At the Fermi level it is so large that the named shells are a poor description. Most metals' empty p shells aren't projected on, so their neighbours' counts and shares take in part of that weight."]}, "run_times": {"this_property": ["Our DFT code, r²SCAN single point with density of states, 2 runs (8 atoms, 280 k-points, 1,620-point k-mesh for the density of states): 31 to 36 s each on 16 vCPUs (AMD EPYC).", "Of these, the runs added for the analysis of the shells (methods run: r²SCAN) used 9.6 vCPU-minutes.", "Of these, the runs added for the analysis of the Fermi level (methods run: r²SCAN) used 8.3 vCPU-minutes.", "A calculation may also rest on runs that weren't added for it."]}}